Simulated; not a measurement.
{"formula": "K2HfBr4Cl2", "space_group": "C2/m", "property": "band gap", "method": {"name": "HSE06, without phonons or spin–orbit coupling, but for the values that name the coupling", "program": "dft"}, "notes": ["The change that spin–orbit coupling makes to the gap is from HSE06 made self-consistent with it."], "structure": {"cell": {"a": 12.376, "b": 7.379, "c": 7.495, "beta": 127.69}, "sites": [["K", "4i", 0.2481, 0, 0.7659], ["Hf", "2a", 0, 0, 0], ["Br", "8j", 0.0357, 0.249, 0.2795], ["Cl", "4i", 0.2438, 0, 0.182]], "relaxed_in": "r²SCAN+rVV10", "starting_structure": "a calculated one from the Alexandria database"}, "values": {"band_gap_eV": 4.38, "gap_type": "direct", "valence_top_at": "Γ", "conduction_bottom_at": "Γ", "least_direct_gap_eV": 4.38, "band_gap_with_spin_orbit_eV": 4.32, "least_direct_gap_with_spin_orbit_eV": 4.32}, "ground_state": {"method": "r²SCAN+rVV10", "program": "dft", "energy_above_hull_meV_per_atom": 6, "band_gap_eV": 3.61, "band_gap_with_spin_orbit_eV": 3.54, "magnetic_order": "none"}, "notes_on_the_results": {"on_the_method": {"known_error": "In our tests on ten ionic halides to which it gave 4 to 6 eV, HSE06 was 1.1 to 2.6 eV narrower than the measured band gap."}}, "run_times": {"this_property": ["HSE06 single point with band energies (9 atoms, 3×3×3 k-mesh, bands at 5 k-points): 10 s on 16 vCPUs (Intel Xeon).", "HSE06 single point (9 atoms, 16 k-points): 6 s on 16 vCPUs (AMD EPYC).", "HSE06+SOC single point (9 atoms, 16 k-points): 69 s on 16 vCPUs (Intel Xeon).", "Together these used 23 vCPU-minutes."]}}